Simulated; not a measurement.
{"film": "amorphous Ga–Zn oxide (Ga:Zn = 5:1)", "defect": "one added H", "series": "Added H atoms in amorphous Ga–Zn oxide (Ga:Zn = 5:1), from site to site", "method": "Plane-wave PAW DFT in our DFT code, at the one k-point (¼, ¼, ¼) and at the film's own fixed lattice. r²SCAN found the structures, with the middle of a smooth cutoff at 330 eV in the searches and then at 540 eV. HSE06, DD-PBE0 and HISS are single points at those structures, at 510 eV. DD-PBE0 has 1/ε∞ = 0.309 of exact exchange, by the film's calculated ε∞, and HISS is a double range-separated hybrid. An even number of electrons was relaxed without spin, and then tested for a lower magnetic state in r²SCAN, but in the hybrids only at saddles with a narrow gap. \"HSE06, relaxed\" is no single point, but has each structure converged again in HSE06. At each charge DFT relaxed starting structures about the site, and for a full shell that stayed there a learned potential proposed more. The lowest form at the site was taken, which needn't be the lowest in the cell. Where hops were searched, it then settled, step by step, into any lower minimum that it reaches with its electrons kept, either over less than 0.2 eV or, if that minimum is no hop away, by a way no higher than its lowest hop. Values are for the settled form unless they say otherwise. H was searched throughout one sphere, of radius 3.5 Å about an O, so its forms lie at different places. At +1 it's a hydroxyl. At −1 it was searched as H⁻ on metal, and separately as a hydroxyl beside two electrons that metals trap within 4.2 Å of the H, and a level takes the lower of those in each method unless it says otherwise. That second search mostly began by drawing two metals together as the O between them made way. It had no learned potential, hops or settling, so how fast its form arises is unknown, and charge 0 wasn't started from it. A formation energy has the Fermi level at the conduction edge, counts O from ½O₂ and H from ½H₂ at rest, and has Kumagai and Oba's correction for a charge's images. A level (q/q′) is the Fermi level at which those charges tie. Levels are counted from the same method's conduction edge in the perfect cell, with its atoms at rest, so a negative one is in the gap and a positive one in the band. That edge is at Γ, from a 2×2×2 mesh. Electrons that spread over more than a quarter of the atoms are the band's, and give no value. Atoms' shares and charges, lengths and harmonic wavenumbers are r²SCAN's. A free energy adds the ideal gas and three modes for each atom that comes or goes, and no other change in the film's vibrations or edges. To see whether the glass itself had relaxed, each full shell's form was undone, with any missing O put back in the best of up to 25 holes. A form one hop away wasn't, and may include such a gain. It's the end of one of the lowest few hops, and others may end lower. In, Ga and Zn count as bonded to O within 2.65, 2.35 and 2.5 Å, and to H within 2.45, 2.2 and 2.25. A bond to O is broken or made if it passes that by 0.15 Å on both sides. Coordinates are in Å from the O, the vacant site, the H or the middle of two H.", "film's_making": "The film is modelled by 8 cubic, periodic and stoichiometric cells of 174 atoms, with no surface and no hydrogen of their own. A learned potential cooled each from a melt, at 10 K/ps from 1,900 to 700 K, at no pressure. r²SCAN relaxed the cells to zero pressure, though a cube keeps a shear stress of about 1 GPa, and aged them: it put a vacancy (neutral, and +2) or a proton at each O, or a hydride beside each metal atom, relaxed, undid that and relaxed again, and kept any form that was over 0.04 eV lower with no O–O or metal–metal bond. A wider search can still find lower ones. A sputtered or ALD film isn't made so, and its structure may differ.", "known_errors": "At 34 sites r²SCAN's search was repeated with twice the effort and another seed. Of their 60 forms, 49 kept their energy within 0.05 eV. Seven came out lower, by up to 0.4 eV (about 30% of r²SCAN's gap), and four higher, by up to 0.75. Forms in five compositions were relaxed again in cells eight times as large, in r²SCAN at the lower cutoff and with no new search. Some bare vacancies then gave their electrons to the band, and fell by 0.4 to 1.5 eV (30% of r²SCAN's gap or more), so the small cell can hold forms that a film wouldn't. They were all three neutral ones whose filled level lay within 0.3 eV of the conduction edge, three of 13 from there to 0.7, and seven of nine at +1 within 0.6, but none of 13 deeper forms. With electrons kept at the defect, 39 levels moved by 0.05 eV (root mean square; 4% of that gap), and 81 formation energies by 0.06, but 20 others, in which more than five atoms move over 0.5 Å, by 0.18 (15%). At the same structures, 16 r²SCAN levels differed in VASP by 0.04 eV, and 40 formation energies by 0.07 (root mean squares; 3 and 5% of the gap). From each method's conduction edge, 29 levels lay on average 0.57 eV higher in r²SCAN than in the RPA with G₀W₀'s edge, and 0.40 higher in HSE06 (19 and 14% of G₀W₀'s gap). DD-PBE0's and HISS's differed from the RPA's by 2 and 5% of it (root mean squares), though their gaps are 17% wider. Those tests were made before the hydroxyl was searched at −1. With about twice the starts its energy stayed within 0.05 eV at 17 of 24 sites, fell at six, by up to 0.3 eV (about 25% of r²SCAN's gap), and rose at one, by 0.4. A site then also starts from the whole cell's other minima, which lowered about one in eight, by a median of 0.3 eV and up to 1.2. Others may be missed by as much. In cells eight times as large, 20 forms with two electrons trapped beside one H were relaxed again too. Five of the nine whose filled level lay over r²SCAN's conduction edge or within 0.3 eV of it gave them to the band, but none of 11 deeper ones. With their electrons kept, their levels moved by 0.05 eV (root mean square; 3% of r²SCAN's gap). With the hydroxyl, 13 r²SCAN levels differed in VASP by 0.02 eV (2% of the gap), and 11 lay on average 0.57 eV over the RPA's, HSE06's 0.36 over, DD-PBE0's 0.04 under and HISS's 0.06 over (19, 12, 1 and 2% of G₀W₀'s gap). The correction for images puts its whole charge at the H, which by a model of two point charges lowers its level by about 0.02 eV.", "lab_check": "We found no measured thermodynamic level or formation energy of this defect in an amorphous film, so those and their trends with composition are unchecked. r²SCAN and HSE06 make H a shallow donor in crystalline ZnO, In₂O₃ and β-Ga₂O₃, as H or muonium is observed to be, while DD-PBE0 and HISS put its (+1/−1) level 0.3 eV under β-Ga₂O₃'s conduction edge. In dense amorphous InGaZnO₄ each method makes the lowest H⁺ stabler than the lowest H⁻ up to the conduction edge, in all eight cells, and in HSE06 no neutral atom was stable at any of 58 sites, as measured carriers and muons imply. A hydroxyl beside two trapped electrons, which was searched after that check, is stabler than the cell's lowest H⁺ at the edge in one of them in DD-PBE0 and HISS, and in none in r²SCAN or HSE06. With no bar set, H⁻'s filled level there (at the 50 or so sites where it stood out from the valence band) was on average 27% shallower in HSE06 than a measured state that grows with H but may be OH's, and 3 to 6% deeper in HISS and DD-PBE0. Five of hydrogen's harmonic wavenumbers in crystalline ZnO and In₂O₃ were 5.3% from measured ones in r²SCAN (root mean square, with the stretches' anharmonicity taken out), which just misses our bar of 5%. HSE06's gap of amorphous InGaZnO₄ is 21% under measured ones, and DD-PBE0's and HISS's are 8 to 9% over.", "cell": {"atoms": "Ga60 Zn12 O102", "side_Å": 12.77, "film's_density_g/cm³": 5.2}, "site": "cell 1, site 151, an O that was chosen at random, apart from its cell's others", "cell's_gap_eV": {"r²SCAN": 2.16, "HSE06": 3.38, "DD-PBE0": 4.69, "HISS": 4.34, "HSE06, relaxed": 3.43}, "calculated_static_permittivity_in_the_correction": 11.0, "charges": [{"charge": "+1", "starting_structures": "62, of which 10 went to another place or bonding", "hydrogen_is": "a hydroxyl", "hydrogen": [{"nearest_O_Å": 1.004, "next_O_Å": 1.61, "between_those_O_Å": 2.6, "nearest_O's_metals": "Ga at 1.89 Å (5 O), Ga at 1.90 Å (5 O)", "Bader_charge_e": 0.64}], "from_the_chosen_site_Å": 3.04, "film's_change": {"furthest_move": "Zn by 1.09 Å", "move_over_0.5_Å": "2 Zn", "bonds_broken": "2 Zn–O"}, "atoms_within_3.5_Å_xyz": "H 0.00 0.00 0.00; O -0.37 0.44 0.82; O 0.82 -0.46 -1.31; Zn 0.56 1.34 -1.96; Ga -1.50 -0.50 2.02; Ga -1.23 2.12 0.82; Zn 1.74 -1.72 1.41; O 0.05 2.77 -0.65; Zn 2.71 -0.10 -0.85; O 0.20 -1.44 2.63; O -0.90 -2.56 -1.40; O -2.56 -1.54 0.90; Ga 0.39 -1.58 -2.70; O -1.31 1.28 -2.61; O 3.00 -0.33 1.05; O 2.41 1.86 -1.37; O -2.46 1.11 2.10; Ga -2.61 -2.17 -0.82", "H's_wavenumbers_cm⁻¹": [2900, 1211, 904], "formation_energy_eV": {"r²SCAN": -0.28, "HSE06": -0.03, "DD-PBE0": 0.52, "HISS": 0.39, "HSE06, relaxed": -0.01}, "of_which_the_images'_correction_in_r²SCAN_eV": 0.14, "to_add_for_a_free_energy_eV": {"for its H, against 0.05 bar of H₂": {"100 °C": 0.43}}}, {"charge": "0", "searched_without": "any start from the hydroxyl beside trapped electrons, which with one electron may be a form too, and the lowest", "starting_structures": "2, of which 2 gave electrons to the conduction band", "no_form": "r²SCAN found none here, and the hybrids weren't tried."}, {"charge": "−1", "searched_as": "H⁻ on metal", "starting_structures": "45, of which 13 went to another place or bonding and 1 gave electrons to the conduction band", "hydrogen_is": "H on metal", "hydrogen": [{"nearest_O_Å": 2.552, "its_metals": "Ga at 1.56 Å (4 O)", "Bader_charge_e": -0.4}], "from_the_chosen_site_Å": 3.0, "film's_change": {"furthest_move": "O by 0.92 Å", "move_over_0.5_Å": "3 O and 1 Ga", "bonds_broken": "3 Ga–O", "bonds_made": "1 Ga–O"}, "atoms_within_3.5_Å_xyz": "H 0.00 0.00 0.00; Ga 0.17 -0.07 -1.55; Ga -0.78 2.42 -0.09; O -0.97 1.52 -1.80; O 0.09 -1.97 -1.67; O 1.04 2.40 0.03; O 0.81 -2.32 1.11; O -1.98 1.63 0.96; O 0.75 0.18 2.65; Ga 1.58 1.61 1.61; O 1.94 0.34 -2.11; O 2.72 0.17 1.06; Ga 1.90 -1.16 2.02; Ga 0.82 -3.17 -0.52; Zn 3.41 0.23 -0.76", "H's_wavenumbers_cm⁻¹": [1928, 874, 632], "highest_filled_Kohn–Sham_level_with_over_8%_on_H,_where_near_or_over_the_valence_edge_eV": {"r²SCAN": -1.67, "HSE06": -2.63, "DD-PBE0": -3.87, "HISS": -3.5, "HSE06, relaxed": -2.63}, "formation_energy_eV": {"r²SCAN": 0.86, "HSE06": 0.62, "DD-PBE0": 0.03, "HISS": 0.1, "HSE06, relaxed": 0.61}, "of_which_the_images'_correction_in_r²SCAN_eV": 0.13, "a_lower_form_one_hop_away": {"hop": "H moves among the metals", "barrier_in_r²SCAN_eV": 0.52, "formation_energy_eV": {"r²SCAN": 0.56, "HSE06": 0.34, "DD-PBE0": -0.23, "HISS": -0.18, "HSE06, relaxed": 0.31}}, "to_add_for_a_free_energy_eV": {"for its H, against 0.05 bar of H₂": {"100 °C": 0.33}}}, {"charge": "−1", "searched_as": "a hydroxyl beside two trapped electrons", "starting_structures": "82, of which 31 went to another place or bonding, 5 gave electrons to the conduction band and 1 trapped their charge elsewhere in the film", "hydrogen_is": "a hydroxyl", "hydrogen": [{"nearest_O_Å": 0.972, "next_O_Å": 2.19, "between_those_O_Å": 3.14, "nearest_O's_metals": "Ga at 1.86 Å (4 O), Zn at 2.15 Å (4 O)", "Bader_charge_e": 0.59}], "trapped_electrons": {"of_the_highest_filled_level": "Ga with 3 O has 29% (and gains 0.86 e), Zn with 4 O has 17% (and gains 0.28 e)", "closest_of_those_metals": "Ga–Zn at 2.46 Å, against 3.14 in the perfect film"}, "from_the_chosen_site_Å": 3.33, "film's_change": {"furthest_move": "O by 1.42 Å", "move_over_0.5_Å": "1 O", "bonds_broken": "1 Ga–O and 1 Zn–O"}, "atoms_within_3.5_Å_xyz": "H 0.00 0.00 0.00; O 0.43 0.57 0.66; O -1.05 -0.76 -1.77; Ga 0.88 2.14 -0.23; O 0.00 1.88 -1.82; Zn 2.27 -0.06 1.59; O 0.09 -2.85 0.11; O -1.35 -1.28 2.18; Ga -2.66 -0.59 1.19; Ga 0.22 -2.27 2.07; Ga -0.56 -2.57 -1.65; Ga -0.44 0.54 -3.10; O -2.72 1.29 1.09; Ga 3.27 -0.28 -0.64; O 2.05 -2.18 1.52; O 1.36 -2.41 -2.03; Ga 2.02 -2.80 -0.27", "H's_wavenumbers_cm⁻¹": [3627, 987, 618], "trapped_electrons'_Kohn–Sham_level_eV": {"r²SCAN": -0.76, "HSE06": -1.46, "DD-PBE0": -2.6, "HISS": -2.07, "HSE06, relaxed": -1.49}, "formation_energy_eV": {"r²SCAN": 1.04, "HSE06": 0.79, "DD-PBE0": 0.28, "HISS": 0.51, "HSE06, relaxed": 0.77}, "of_which_the_images'_correction_in_r²SCAN_eV": 0.12, "to_add_for_a_free_energy_eV": {"for its H, against 0.05 bar of H₂": {"100 °C": 0.44}}, "relaxed_at_+1,_in_r²SCAN_at_the_lower_cutoff": {"over_the_form_given_at_+1_eV": 0.99, "film's_furthest_atom_from_its_first_place_Å": 0.24}}], "level_(+1/−1)_from_the_conduction_edge_eV": {"r²SCAN": 0.57, "HSE06": 0.33, "DD-PBE0": -0.25, "HISS": -0.14, "HSE06, relaxed": 0.31}, "that_level_with_each_form_at_−1_eV": {"searched as H⁻ on metal": {"r²SCAN": 0.57, "HSE06": 0.33, "DD-PBE0": -0.25, "HISS": -0.14, "HSE06, relaxed": 0.31}, "searched as a hydroxyl beside two trapped electrons": {"r²SCAN": 0.66, "HSE06": 0.41, "DD-PBE0": -0.12, "HISS": 0.06, "HSE06, relaxed": 0.39}}, "that_level_with_the_lower_forms_one_hop_away_eV": {"r²SCAN": 0.42, "HSE06": 0.19, "DD-PBE0": -0.38, "HISS": -0.28, "HSE06, relaxed": 0.16}, "stable_charge_at_the_conduction_edge,_before_any_hop": {"r²SCAN": "+1", "HSE06": "+1", "DD-PBE0": "−1", "HISS": "−1", "HSE06, relaxed": "+1"}, "those_methods_agree_on_it": false, "note_on_the_runs": "A run of rough relaxations has up to four, with the time of all and the steps of the longest.", "run_times": ["rough r²SCAN relaxations of a search, in our DFT code, 56 runs (174 to 175 atoms): 63 to 2,962 s each on 4 vCPUs (AMD EPYC, Intel Xeon).", "relaxations with a learned potential, and not DFT, 2 runs (175 atoms): 4 to 5 s each on one shared H100.", "r²SCAN relaxation and single point, in our DFT code, 4 runs (174 to 175 atoms): 196 to 324 s each on 8 vCPUs (AMD EPYC, Intel Xeon).", "single points in HSE06, DD-PBE0, HISS, with the search for lower states, in our DFT code, 4 runs (174 to 175 atoms): 39 to 67 s each on one H100.", "HSE06 relaxation and single point, in our DFT code, 4 runs (174 to 175 atoms): 21 to 25 s each on one H100.", "r²SCAN force constants by finite differences, in our DFT code, 3 runs (175 atoms): 165 to 1,020 s each on 8 vCPUs (AMD EPYC, Intel Xeon).", "the molecule H₂ in each method, in our DFT code (2 atoms): 41 s on one H200.", "single points in r²SCAN, HSE06, DD-PBE0, HISS, with the search for lower states, in our DFT code (174 atoms): 123 s on one H100.", "single points in HSE06, with the search for lower states, in our DFT code (174 atoms): 44 s on one H100."]}